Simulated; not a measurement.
{"formula": "CoCr2SeS3", "space_group": "Imm2", "property": "electric field gradients and quadrupole couplings", "method": {"name": "r²SCAN", "program": "dft", "known_error": "In our tests on 74 crystals, none a known magnet or with a U, 83 quadrupole couplings lay typically 10% from the measured ones, but small ones can be far off, and in four salts with nearly degenerate d orbitals Fe's Mössbauer splittings were mostly 1.6 to 3 times too large."}, "notes": ["The gradients are for atoms at rest. Vzz is the tensor's principal value of largest size. A coupling is the size of eQVzz/h, for the isotope's tabulated quadrupole moment Q (Stone, IAEA, INDC(NDS)-0833, 2021). A site's number counts its element's sites in the structure's order.", "The gradients are those of the magnetic state, whose order, uneven filling of the orbitals or slight distortion can give a site a gradient or an asymmetry that the structure's symmetry forbids. Where it makes a site's atoms differ, the largest is given. An NQR line leaves out the hyperfine field of that order, which would split it.", "The remaining notes are on the crystal's structure and ground state.", "r²SCAN's large moments can open a gap in a chalcogenide or pnictide of Fe, Co or Ni that is really a metal, as FeSe is, though a real gap may also be over twice as wide.", "r²SCAN can choose the wrong magnetic order, or give one to a crystal that really has none."], "values": {"sites": {"Co1": {"Vzz_1e21_V_per_m2": -1.13, "asymmetry": 0.05, "Vzz_axis": "along a", "isotope": "59Co", "quadrupole_coupling_size_MHz": 11.5, "highest_NQR_line_MHz": 2.46}, "Co2": {"Vzz_1e21_V_per_m2": 0.061, "asymmetry": 0.45, "Vzz_axis": "along b", "isotope": "59Co", "quadrupole_coupling_size_MHz": 0.624, "highest_NQR_line_MHz": 0.131}, "Cr1": {"Vzz_1e21_V_per_m2": -0.78, "asymmetry": 0.02, "isotope": "53Cr", "quadrupole_coupling_size_MHz": 2.84, "highest_NQR_line_MHz": 1.42}, "Cr2": {"Vzz_1e21_V_per_m2": -0.56, "asymmetry": 0.1, "isotope": "53Cr", "quadrupole_coupling_size_MHz": 2.03, "highest_NQR_line_MHz": 1.02}, "Se": {"Vzz_1e21_V_per_m2": 3.17, "asymmetry": 0.06}, "S1": {"Vzz_1e21_V_per_m2": 2.54, "asymmetry": 0.17, "isotope": "33S", "quadrupole_coupling_size_MHz": 4.26, "highest_NQR_line_MHz": 2.14}, "S2": {"Vzz_1e21_V_per_m2": 2.2, "asymmetry": 0.19, "isotope": "33S", "quadrupole_coupling_size_MHz": 3.69, "highest_NQR_line_MHz": 1.85}, "S3": {"Vzz_1e21_V_per_m2": 1.72, "asymmetry": 0.07, "isotope": "33S", "quadrupole_coupling_size_MHz": 2.88, "highest_NQR_line_MHz": 1.44}}}, "structure": {"cell": {"a": 7.107, "b": 7.095, "c": 10.038}, "sites": [["Co", "2a", 0, 0, 0], ["Co", "2b", 0, 0.5, 0.2715], ["Cr", "4c", 0.2491, 0, 0.3965], ["Cr", "4d", 0, 0.2427, 0.6426], ["Se", "4c", 0.2608, 0, 0.147], ["S", "4c", 0.2363, 0, 0.6369], ["S", "4d", 0, 0.2312, 0.4031], ["S", "4d", 0, 0.271, 0.8814]], "relaxed_in": "r²SCAN", "starting_structure": "a calculated one from the Alexandria database"}, "ground_state": {"method": "r²SCAN", "program": "dft", "energy_above_hull_meV_per_atom": 10, "magnetic_order": "ferrimagnetic"}, "notes_on_the_results": {"notes": ["By Löwdin's projections, Co1's d orbitals hold 7.51 electrons, and dxy + dx²−y² − (dxz + dyz)/2 − dz² is −0.11, with z along the axis of Vzz; Co2's d orbitals hold 7.47 electrons, and dxy + dx²−y² − (dxz + dyz)/2 − dz² is +0.01, with z along the axis of Vzz. These counts move charge from anions to cations, so they compare only between sites with like neighbours, and to about 0.03 electron. A positive imbalance makes Vzz more positive, but uneven p orbitals, which aren't counted, often outweigh it."]}, "run_times": {"this_property": ["r²SCAN single point with electric field gradients (14 atoms, 144 k-points, spin-polarised): 43 s on 16 vCPUs (AMD EPYC).", "r²SCAN single point (14 atoms, 144 k-points, spin-polarised): 43 s on 16 vCPUs (AMD EPYC).", "Together these used 23 vCPU-minutes."]}}